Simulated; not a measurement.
{"subject": "A step of wet etching: the Si–O bond of Si(CH₂Cl)(CH₃)₂–OSiH₃, attacked in water by H₃O⁺ (hydrolysis), with 3 further water molecules", "context": "The cluster is a free molecule that stands for one site of a silylated oxide or low-k film, with no lattice to hold it. The etchant is met in acid baths. Clusters and etchants are crossed systematically, so this needn't be a workable etch, and one step's rate isn't a film's etch rate.", "cluster_smiles": "C[Si:1](C)(CCl)[O:2][SiH3]", "etchant_smiles": "[OH3+:3]", "numbered_atoms": "1 is the centre, 2 leaves it, and 3 or an atom like it attacks. Protons on N, O, S and halogens are free to move, so the names are of the starting forms.", "total_charge": 1, "method": {"search": "A learned potential (OrbMol-v2), with a correction for the solvent that we fitted to DFT, searched at random for the complexes, intermediates and saddles, with protons passing directly or by way of the other molecules. It kept only paths on which the named etchant breaks the named bond, though a water may bind the centre too, and which leave the cluster's other bonds whole. So an attack by another of the molecules, on another bond or on a capping group may be faster. Most of that search ran on a quicker network that we taught to copy the potential, which then refined the lowest. All structures are closed shells, so no path by way of radicals, or of the solid's own electrons and holes, was searched.", "structures_and_vibrations": "B3LYP-D4 in PySCF, in a C-PCM continuum of water with SMD's radii (but at least 2 Å for metals), then converged the lowest candidates, followed each saddle downhill to both its ends by relaxations in short steps, and gave the vibrations, by differences of its forces. Its basis is def2-SVP on H to F, and def2-TZVP on heavier atoms without the main groups' f functions, with diffuse functions on N, chalcogens and halogens. Every structure, vibration and energy here is from DFT or beyond. ", "energies": "Final energies are single points by PySCF, in the def2-TZVPD basis with density fitting, in SMD's continuum of water at 25 °C, with SMD18's radii for Br and I and at least 2 Å for each metal. Elements past Kr have def2's scalar-relativistic core potentials, and there is no other relativity, no spin–orbit coupling and no counterpoise correction. The second continuum is C-PCM, with 1.2 times the van der Waals radii (1.32 Å for H, and at least 2.4 Å for metals) and no surface tensions. The values in a vacuum are on the same structures. There most ions with two or more negative charges don't bind their last electrons, which only the basis holds in. CCSD(T) is a composite estimate of its basis limit in a vacuum, with ωB97M-V's solvation energy added: Hartree–Fock in quadruple zeta, MP2's correlation extrapolated from triple and quadruple zeta (both by PySCF), and Psi4's DLPNO-CCSD(T) less its local MP2 in triple zeta, with its normal cut-offs, but for a tight one on pairs and looser ones on triples. The bases are jun-cc-pV(n+d)Z for H, B to F and Al to Cl, cc-pwCVnZ for the d block, and aug-cc-pwCVnZ less its highest diffuse shell for the heavier p block, with core potentials from Cu on. The d block's outer cores and the heavier p block's d shells are correlated, and other cores are frozen. On 14 small reactions of ours, the local approximation was 0.014 eV (0.6% of their mean size) from canonical CCSD(T) on average, and at most 0.04 eV (3%), and bound every complex a little too weakly.", "charges_and_bond_orders": "Charges, Wiberg's bond orders (both in intrinsic atomic orbitals) and frontier levels are ωB97M-V's in SMD. Atoms are numbered by their lines in that point's own structure, and angles are in degrees.", "free_energies": "A free energy adds to each method's energy the zero-point and thermal terms of a rigid rotor and harmonic oscillator, with Grimme's free-rotor entropy for soft modes, at 1 mol/L. Each state is the lowest arrangement that was found for it, with no symmetry number or entropy of conformers, so values are for one bond. Changes of conformer and of hydrogen bonds, the moves of protons away from an intermediate's centre or within the reactants' and products' complexes, and a metal's uptake of water are all taken to be fast.", "barriers_and_rates": "The barrier is the largest rise in free energy along the path, from the separate reactants, their complex, or any intermediate that is reached before that rise's top. B3LYP-D4, with estimated thermal terms, judges which minima off the path are so reached. But where such a minimum seemed deep enough to raise the barrier, and its way in lay within about 30 kJ/mol of that top, ωB97M-V at 25 °C settles it for all methods. Every method's barrier is along the path that is lowest by ωB97M-V, which needn't be its own lowest. Rates are Eyring's, with no tunnelling or recrossing. The continuum is that of pure water at 25 °C at every temperature, which is a rough stand-in for a hot or concentrated bath, and its own entropy is counted in the energy. Bringing molecules together costs a gas's entropy here, so a barrier from the separate reactants probably grows too fast with temperature, by roughly 15 kJ/mol in 100 K, and these rates give no reliable activation energy."}, "known_errors": "These calculations missed their check against measurements, in every method. On 31 measured rates of molecules in water, ωB97M-V's barriers are 13 kJ/mol (17%) off on average, which is over a hundredfold in rate. It orders 49 of 53 clearly different pairs of molecules' rates rightly, but its differences are about as far off as the measured ones are large. Against 19 etch rates of Si, Ge and their compounds, each taken as one site's barrier, it's 27 kJ/mol (30%) off, and orders only 16 of 21 clear pairs rightly, so it doesn't predict selectivities. Its 22 activation energies are 30 kJ/mol (51%) too low on average. No molecule tested an oxidation, fluoride's attack on Si, or any bond of Si or Ge but Si–O, and nothing tested HfO₂, ZrO₂, a low-k film or any III–V compound but AlN. For Si–O bonds, ωB97M-V's barriers are 13 kJ/mol (19%) too high on average for four methylsiloxanes with H₃O⁺ and OH⁻, but 30 (30%) too low against six etch rates of silica. H₃O⁺ has to stay beside the bond, and one of its own few waters attacks, so its barrier is probably higher than in a bath. Water's own path also runs in such a bath, so a barrier above water's doesn't mean that this etchant slows the step. In our own tests, three new searches in place of the one, with an earlier and less thorough way of following them up, moved 102 barriers by 4 kJ/mol (6%) on average, 13 of them by over 10, and by at most 26. Converging and vibrating the structures again in a triple-zeta basis on every atom moved 21 smaller cases' barriers by 1.2 kJ/mol (1.4%) on average, and by at most 4. The forces leave out the grid's response. Adding it, on a finer grid, moved 34 structures' free energies by 0.3 kJ/mol on average (0.4% of a typical barrier), and by at most 3.", "separate_reactants": {"about": "The zero of every level is the cluster alone at 1 mol/L, and the etchant together with its waters at 1 mol/L, each in the continuum.", "cluster": {"centre": "Si2", "centre's_charge": 1.59, "centre's_neighbours": [{"atoms": "Si2–O6", "group": "O(Si), which leaves", "length_ang": 1.657, "bond_order": 0.73, "charge": -1.0, "hydrogen_bonds_accepted": 0}, {"atoms": "Si2–C1", "group": "CH₃", "length_ang": 1.857, "bond_order": 0.84, "charge": -0.91, "angle_from_the_leaving_atom": 108}, {"atoms": "Si2–C3", "group": "CH₃", "length_ang": 1.858, "bond_order": 0.84, "charge": -0.92, "angle_from_the_leaving_atom": 110}, {"atoms": "Si2–C4", "group": "CH₂(Cl)", "length_ang": 1.888, "bond_order": 0.77, "charge": -0.68, "angle_from_the_leaving_atom": 107}], "highest_filled_eV": -9.965, "lowest_empty_eV": 0.876}, "etchant_with_its_waters": {"molecules": "H₃O⁺ + 3 H₂O", "highest_filled_eV": -12.24, "imaginary_modes_counted_as_real_per_cm": ["30i"]}}, "mechanism": "direct: no adduct of the new group was found to lie on the path", "lowest_path_found": [{"point": "the reactants' complex", "molecules": "Si₂C₃H₁₁OCl + H₃O⁺ + 3 H₂O", "free_energy_at_25_C_kJ_per_mol": {"ωB97M-V": 35.8, "PBE0-D3(BJ)": 29.8, "r²SCAN-D4": 32.9, "LC-ωPBE-D3(BJ)": 34.3, "ωB97M-V in C-PCM": 45.2}, "energy_without_thermal_terms_by_ωB97M-V_kJ_per_mol": -31.4, "centre": "Si2", "centre's_charge": 1.57, "centre's_neighbours": [{"atoms": "Si2–O6", "group": "O(Si), which leaves", "length_ang": 1.674, "bond_order": 0.7, "charge": -0.99, "hydrogen_bonds_accepted": 1}, {"atoms": "Si2–C1", "group": "CH₃", "length_ang": 1.855, "bond_order": 0.85, "charge": -0.91, "angle_from_the_leaving_atom": 110}, {"atoms": "Si2–C3", "group": "CH₃", "length_ang": 1.855, "bond_order": 0.85, "charge": -0.9, "angle_from_the_leaving_atom": 108}, {"atoms": "Si2–C4", "group": "CH₂(Cl)", "length_ang": 1.887, "bond_order": 0.77, "charge": -0.67, "angle_from_the_leaving_atom": 107}]}, {"point": "saddle 1", "what": "Between the two ends of its descents, Si2–O10 forms, Si2–O6 breaks and H23 moves from O8 to O6.", "unstable_mode_per_cm": "100i", "that_mode_mostly_changes": ["Si2–O10", "O8–H23"], "free_energy_at_25_C_kJ_per_mol": {"ωB97M-V": 96.9, "PBE0-D3(BJ)": 101.2, "r²SCAN-D4": 102.7, "LC-ωPBE-D3(BJ)": 99.0, "ωB97M-V in C-PCM": 102.8}, "energy_without_thermal_terms_by_ωB97M-V_kJ_per_mol": 50.8, "centre": "Si2", "centre's_charge": 1.52, "centre's_neighbours": [{"atoms": "Si2–O6", "group": "OH(Si), which leaves", "length_ang": 1.798, "bond_order": 0.52, "charge": -0.86, "hydrogen_bonds_accepted": 0}, {"atoms": "Si2–C1", "group": "CH₃", "length_ang": 1.853, "bond_order": 0.89, "charge": -0.89, "angle_from_the_leaving_atom": 100}, {"atoms": "Si2–C3", "group": "CH₃", "length_ang": 1.856, "bond_order": 0.88, "charge": -0.89, "angle_from_the_leaving_atom": 101}, {"atoms": "Si2–C4", "group": "CH₂(Cl)", "length_ang": 1.886, "bond_order": 0.82, "charge": -0.65, "angle_from_the_leaving_atom": 97}, {"atoms": "Si2–O10", "group": "OH₂", "length_ang": 2.731, "bond_order": 0.09, "charge": -0.81, "hydrogen_bonds_accepted": 0, "angle_from_the_leaving_atom": 175}], "other_changing_bonds": [{"atoms": "O6–H23", "length_ang": 1.12, "bond_order": 0.5}, {"atoms": "O8–H23", "length_ang": 1.318, "bond_order": 0.32}], "other_imaginary_modes_counted_as_real_per_cm": ["59i", "40i"]}, {"point": "the products' complex", "molecules": "SiC₃H₉OCl + SiH₄O + H₃O⁺ + 2 H₂O", "energy_without_thermal_terms_by_ωB97M-V_kJ_per_mol": -9.7, "centre": "Si2", "centre's_charge": 1.58, "centre's_neighbours": [{"atoms": "Si2–O6", "group": "OH(Si), which leaves", "length_ang": 3.69, "bond_order": 0, "charge": -0.89, "hydrogen_bonds_accepted": 1}, {"atoms": "Si2–C1", "group": "CH₃", "length_ang": 1.852, "bond_order": 0.87, "charge": -0.9}, {"atoms": "Si2–C3", "group": "CH₃", "length_ang": 1.857, "bond_order": 0.84, "charge": -0.91}, {"atoms": "Si2–C4", "group": "CH₂(Cl)", "length_ang": 1.889, "bond_order": 0.77, "charge": -0.68}, {"atoms": "Si2–O10", "group": "OH", "length_ang": 1.683, "bond_order": 0.71, "charge": -0.84, "hydrogen_bonds_accepted": 1}], "imaginary_modes_counted_as_real_per_cm": ["12i"]}], "barrier": {"range_over_the_methods_kJ_per_mol": 5.9, "that_range_as_percent_of_ωB97M-V's_barrier": 6, "by_ωB97M-V_it_runs": "from the separate reactants to saddle 1", "its_parts_by_ωB97M-V_kJ_per_mol": {"energy_in_a_vacuum": 41.9, "the_continuum": 8.9, "zero_point_energy": -1.5, "thermal_enthalpy": 4.3, "minus_T_times_entropy": 43.3}, "the_same_rise_by_the_structures'_B3LYP-D4_kJ_per_mol": 104.9}, "rates": [{"celsius": 25, "barrier_by_ωB97M-V_kJ_per_mol": 96.9, "log10_of_the_rate_per_second_with_1_mol_per_L_of_etchant": {"ωB97M-V": -4.2, "PBE0-D3(BJ)": -4.9, "r²SCAN-D4": -5.2, "LC-ωPBE-D3(BJ)": -4.5, "ωB97M-V in C-PCM": -5.2}, "log10_of_the_dilute_rate_constant_from_the_separate_reactants_by_ωB97M-V_L_per_mol_s": -4.2}, {"celsius": 80, "barrier_by_ωB97M-V_kJ_per_mol": 105.6, "log10_of_the_rate_per_second_with_1_mol_per_L_of_etchant": {"ωB97M-V": -2.8, "PBE0-D3(BJ)": -3.4, "r²SCAN-D4": -3.6, "LC-ωPBE-D3(BJ)": -3.1, "ωB97M-V in C-PCM": -3.6}}, {"celsius": 160, "barrier_by_ωB97M-V_kJ_per_mol": 118.2, "log10_of_the_rate_per_second_with_1_mol_per_L_of_etchant": {"ωB97M-V": -1.3, "PBE0-D3(BJ)": -1.8, "r²SCAN-D4": -2.0, "LC-ωPBE-D3(BJ)": -1.5, "ωB97M-V in C-PCM": -2.0}}], "net_reaction": {"about": "That bond's reaction with the neutral reagent, between separate molecules in the continuum with no explicit water, each at 1 mol/L but for water, which is pure. Against eight measured equilibria, ωB97M-V's net reactions are 28 kJ/mol (109%) too favourable for the four in which HF replaces a borate's OH, and 6 (47%) off on average for the rest.", "smiles": "C[Si](C)(CCl)O[SiH3] + O >> C[Si](C)(O)CCl + O[SiH3]", "free_energy_at_25_C_kJ_per_mol": {"ωB97M-V": 7.6, "PBE0-D3(BJ)": 8.1, "r²SCAN-D4": 6.5, "LC-ωPBE-D3(BJ)": 10.4, "CCSD(T)": 9.5, "ωB97M-V in C-PCM": 7.9}, "energy_without_thermal_terms_by_ωB97M-V_kJ_per_mol": 23.7}, "other_saddles_or_held_points": {"about": "These are the structures' own B3LYP-D4 energies, with no thermal terms, above the reactants' complex. None is on the paths above.", "list": [{"between": ["the reactants' complex", "an adduct"], "is_a_saddle": true, "energy_kJ_per_mol": 74.9, "changing_bonds_ang": ["Si–O 2.33", "O–H 1.09", "O–H 1.37"]}, {"between": ["the products' complex", "an adduct"], "is_a_saddle": true, "energy_kJ_per_mol": 75.3, "changing_bonds_ang": ["Si–O 2.33", "O–H 1.52", "O–H 1.04"]}]}, "starts_in_the_search": 9490, "series": ["Si(CH₃)₂R–OSiH₃, in which what changes is the group R on the centre", "Si(CH₂Cl)(CH₃)₂–OSiH₃ with each etchant"], "structures_ang": {"the separate cluster": ["C -0.758 1.042 1.880", "Si -0.180 -0.002 0.457", "C 1.133 -1.222 0.944", "C -1.672 -0.904 -0.266", "Cl -1.213 -1.819 -1.777", "O 0.403 1.002 -0.726", "Si 1.142 1.076 -2.189", "H -1.189 0.407 2.672", "H -1.528 1.763 1.559", "H 0.085 1.605 2.314", "H 1.471 -1.816 0.081", "H 2.007 -0.701 1.368", "H 0.745 -1.917 1.708", "H -2.473 -0.210 -0.557", "H -2.088 -1.643 0.434", "H 0.132 1.167 -3.271", "H 1.990 2.292 -2.217", "H 1.993 -0.119 -2.412"], "the reactants' complex": ["C -2.860 -1.507 -0.547", "Si -1.279 -0.762 0.073", "C -1.154 -0.728 1.923", "C 0.207 -1.710 -0.602", "Cl 0.311 -1.571 -2.422", "O -1.143 0.812 -0.484", "Si -1.466 1.689 -1.852", "O 2.518 0.876 -1.844", "O 0.359 2.391 1.265", "O 2.649 -1.048 2.034", "O 2.539 1.179 0.721", "H -3.728 -0.928 -0.193", "H -2.959 -2.539 -0.170", "H -2.893 -1.540 -1.647", "H -1.204 -1.754 2.323", "H -1.985 -0.150 2.358", "H -0.206 -0.275 2.253", "H 0.149 -2.784 -0.376", "H 1.156 -1.321 -0.212", "H -2.147 2.938 -1.439", "H -0.194 2.025 -2.533", "H -2.338 0.914 -2.764", "H 2.514 1.024 -0.289", "H 2.148 1.679 -2.246", "H 1.931 0.159 -2.149", "H 0.085 2.307 2.192", "H 1.668 1.664 0.986", "H 1.789 -1.497 2.058", "H 3.257 -1.692 1.635", "H 2.569 0.280 1.201", "H -0.294 1.869 0.749"], "saddle 1": ["C -1.112 0.133 -1.192", "Si 0.219 0.175 0.096", "C -0.175 0.865 1.773", "C 1.503 -1.206 0.107", "Cl 1.956 -1.714 -1.584", "O 1.279 1.461 -0.578", "Si 1.262 2.319 -2.054", "O 3.093 2.072 0.933", "O -3.743 -0.719 1.356", "O -1.199 -1.891 1.183", "O -0.957 -3.598 -1.048", "H -1.891 -0.596 -0.938", "H -0.708 -0.130 -2.182", "H -1.586 1.126 -1.262", "H 0.031 1.946 1.802", "H 0.430 0.375 2.552", "H -1.236 0.704 2.014", "H 1.172 -2.108 0.630", "H 2.430 -0.847 0.576", "H 2.485 3.142 -2.017", "H 0.041 3.146 -2.092", "H 1.282 1.341 -3.158", "H 2.111 1.738 0.119", "H 2.739 2.442 1.761", "H 3.605 1.285 1.191", "H -3.577 0.237 1.336", "H -4.200 -0.867 2.199", "H -1.209 -2.527 0.435", "H -2.115 -1.545 1.246", "H -0.223 -3.202 -1.546", "H -1.709 -3.559 -1.659"], "the products' complex": ["C 2.902 -1.458 0.022", "Si 1.801 0.027 -0.081", "C 2.634 1.625 0.368", "C 1.077 0.236 -1.813", "Cl 0.153 -1.241 -2.362", "O -1.547 1.378 0.683", "Si -1.518 3.031 0.519", "O -0.460 -2.544 1.419", "O -2.731 -0.284 -1.059", "O 0.526 -0.271 0.977", "O -2.810 -2.460 0.587", "H 3.750 -1.356 -0.675", "H 2.355 -2.380 -0.233", "H 3.308 -1.568 1.041", "H 3.051 1.570 1.386", "H 3.459 1.840 -0.331", "H 1.927 2.470 0.330", "H 1.863 0.402 -2.564", "H 0.370 1.077 -1.863", "H -0.666 3.534 1.618", "H -0.942 3.421 -0.792", "H -2.888 3.590 0.631", "H -1.465 -2.521 1.070", "H 0.025 -3.210 0.900", "H -2.053 0.835 0.021", "H -3.500 -0.006 -1.582", "H -2.040 -0.516 -1.707", "H -0.026 -1.613 1.229", "H -0.235 0.372 0.953", "H -2.888 -1.670 -0.006", "H -3.434 -2.309 1.316"]}, "run_times": ["search by a learned potential (OrbMol-v2) plus a model of solvation (31 atoms): 974 s on 32 vCPUs (AMD EPYC).", "convergence of saddles, with the descents to their ends, by B3LYP-D4 in C-PCM water, in PySCF, 3 runs (31 atoms): 776 to 2,225 s each on 8 vCPUs (AMD EPYC).", "relaxation of the lowest candidates by B3LYP-D4 in C-PCM water, in PySCF, 3 runs (31 atoms): 221 to 661 s each on 8 vCPUs (AMD EPYC).", "vibrations by B3LYP-D4 in C-PCM water, in PySCF, 3 runs (31 atoms): 701 to 947 s each on 32 vCPUs (AMD EPYC).", "def2-TZVPD single points in PySCF, in four functionals in SMD water, and in ωB97M-V also in C-PCM and a vacuum, 11 runs (3 to 31 atoms): 18 to 1,777 s each on 4 vCPUs (AMD EPYC, Intel Xeon).", "search by a learned potential (OrbMol-v2) plus a model of solvation, 3 runs (13 to 18 atoms): 102 to 310 s each on 16 vCPUs (AMD EPYC, Intel Xeon).", "relaxation of the lowest candidates by B3LYP-D4 in C-PCM water, in PySCF, 5 runs (3 to 18 atoms): 17 to 383 s each on 4 vCPUs (AMD EPYC, Intel Xeon).", "vibrations by B3LYP-D4 in C-PCM water, in PySCF (18 atoms): 253 s on 16 vCPUs (AMD EPYC).", "vibrations by B3LYP-D4 in C-PCM water, in PySCF, 4 runs (3 to 15 atoms): 7 to 501 s each on 4 vCPUs (AMD EPYC, Intel Xeon).", "search by a learned potential (OrbMol-v2) plus a model of solvation, 2 runs (3 to 6 atoms): 10 to 18 s each on 4 vCPUs (AMD EPYC)."]}